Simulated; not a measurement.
{"formula": "Te", "space_group": "P3_121", "property": "relaxed structure and ground state", "method": {"name": "OFR2", "program": "VASP 6.6.1", "in_general": "The crystal is relaxed with density functional theory in VASP, a plane-wave PAW code, using OFR2, a meta-GGA functional that takes the density's Laplacian in place of the orbitals' kinetic energy, with spin. DFT starts from a learned potential's guess (PET-MAD or PET-OMat) where that lies near the starting structure, and from the starting structure too where the guess goes far. A few collinear magnetic orders are tried wherever a moment survives, and the relaxation keeps the starting symmetry unless such an order lowers it. All this is at 0 K, for perfectly ordered crystals, without zero-point energy, spin–orbit coupling, a Hubbard U or long-range dispersion forces. VASP gives the energies, forces and stresses, and our own optimiser moves the atoms and the cell, with the stress corrected for the finite cutoff. In our tests 14 of 17 magnets with up to four atoms gave a result, for 4 to 38 core-hours each, and most larger ones hadn't after three hours on 16 CPUs. Its stress missed its energy's slope by enough to move the volumes of elemental H, Mn and Fe by 4 to 5%, and its forces on Zr were noisy by up to 0.08 eV/Å. Two elements that it doesn't take here converged in it to energies that seem too low by over 0.1 eV per atom, and a compound could do the same.", "caveats": ["Spin–orbit coupling, which is left out, may narrow or close this gap. In our tests on 257 tellurides, pooled over methods from PBE and r²SCAN to hybrids and G₀W₀, it took 0.2 eV off the gap in the median, and up to 0.6."]}, "values": {"volume_Å3_per_atom": 33.07, "density_g_per_cm3": 6.41, "formation_energy_eV_per_atom": 0.0, "band_gap_eV": 0.18, "least_direct_gap_eV": 0.2, "magnetic_order": "none"}, "structure": {"cell": {"a": 4.396, "c": 5.926}, "sites": [["Te", "3a", 0.2727, 0, "1/3"]], "relaxed_in": "OFR2", "starting_structure": "a measured one from the Crystallography Open Database", "before_relaxation": {"space_group": "P3_121", "cell": {"a": 4.457, "c": 5.929}, "sites": [["Te", "3a", 0.2633, 0, "1/3"]]}}, "measured": ["Measured at an unlisted temperature: a = 4.457 Å and c = 5.929 Å (Cherin and Unger, Acta Crystallographica 23, 670, 1967; COD 2310839). The relaxed volume is 2.8% smaller. In the measured cell, the relaxed fractional coordinates put every atom within 0.05 Å of its measured place."], "notes_on_the_results": {"notes": ["Relaxed Te: space group P3_121, 3 atoms in the primitive cell, 33.07 Å³ per atom, 6.41 g/cm³", "Neighbours: Te has 6 Te (2 at 2.87 and 4 at 3.42 Å, the nearest two 102° apart).", "The strongest bonds, judged by their lengths, form chains, and the shortest contact between those is Te–Te at 3.42 Å.", "Formation energy: 0.000 eV per atom, from trigonal Te (space group P3_121).", "Magnetism: no moments survive from a start with parallel spins.", "Band gap (OFR2): 0.18 eV, indirect, from a point near k = (0.33, 0.33, 0.48) to H. At their nearest, the two edges' k-points lie 0.03 Å⁻¹ apart. The least direct gap is 0.20 eV, at a point near k = (0.33, 0.33, 0.49). Spin–orbit coupling, which is left out, may narrow or close this gap. In our tests on 257 tellurides, pooled over methods from PBE and r²SCAN to hybrids and G₀W₀, it took 0.2 eV off the gap in the median, and up to 0.6. Here k is in the reciprocal axes of the conventional cell."]}, "run_times": {"this_calculation": ["VASP, OFR2 single point (3 atoms, 48 k-points, spin-polarised, light settings): 34 s on 4 vCPUs (AMD EPYC).", "The learned potential PET-OMat, finite-difference Hessian to precondition DFT's relaxation, 3 runs (3 atoms): 8 to 9 s each on 4 vCPUs (AMD EPYC), summing to 26 s.", "VASP, OFR2 relaxation, 3 runs (3 atoms): from 88 s (108 k-points, 4 steps) to 2.8 min (48 k-points, 6 steps) on 4 vCPUs, summing to 6.9 min.", "VASP, OFR2 single point with band energies (3 atoms, 240 k-points, bands at 159 k-points): 2.1 min on 4 vCPUs (AMD EPYC).", "Together these used 40 vCPU-minutes."]}}